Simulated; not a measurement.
{"formula": "CuGaCl4", "space_group": "P-42c", "property": "Seebeck coefficient against doping and temperature", "of": {"carriers": "electrons"}, "method": {"name": "Boltzmann equation at a constant relaxation time, on r²SCAN's bands with spin–orbit coupling", "program": "The DFT code and BoltzTraP2 26.3.1", "known_error": "In our only tests with gaps over 1 eV in r²SCAN, on three oxides and TiCoSb, whose gaps reach 2.2 eV, it fell short of all 14 measured coefficients, typically by a third. Our checks add no k-points between the lines that a note describes, so a value can occasionally be off by several times what they show, above all where many bands cross near an edge, as in a supercell."}, "notes": ["Each mass is that of one parabolic band with as many electrons and the same conductivity or Seebeck coefficient.", "The values without an axis are for grains of all orientations side by side.", "While one sign of carrier conducts, the coefficient depends on how the relaxation time changes with energy, and not on its length. The second set of values has scattering in proportion to the density of states, which in doped crystals missed measurements by more, nearly always falling short, and sometimes had the wrong sign.", "The highest power factor is sought among the dopings of 10¹⁷ to 10²¹ per cm³ that give the coefficient the carriers' own sign, and leave the Fermi level within 0.5 eV of the gap.", "Doping only moves the Fermi level in the static crystal's bands, which is crude at 10²¹ per cm³. Phonon drag and polarons are left out, and whether the crystal can be so doped or so heated isn't calculated.", "The remaining notes are on the crystal's structure and ground state.", "r²SCAN puts Cu's and Ag's filled d levels too high, so such a compound's gap is typically 1 to 2 eV too narrow, and can close."], "caution": "Some of these results are doubtful; see the notes after them.", "structure": {"cell": {"a": 5.43, "c": 10.141}, "sites": [["Cu", "2e", 0, 0, 0], ["Ga", "2b", 0.5, 0, 0.25], ["Cl", "8n", 0.2358, 0.2665, 0.6261]], "relaxed_in": "r²SCAN", "starting_structure": "a measured one from the Crystallography Open Database"}, "values": {"net_doping_per_cm3": [1e+18, 1e+19, 1e+20, 1e+21], "seebeck_coefficient_microvolt_per_K": {"300 K": [-407, -216, -71, null], "600 K": [-499, -303, -129, null], "900 K": [-554, -357, -174, -52]}, "seebeck_coefficient_with_scattering_by_density_of_states_microvolt_per_K": {"300 K": [-359, -171, -40, null], "600 K": [-445, -251, -82, null], "900 K": [-496, -299, -117, 12]}, "seebeck_coefficient_by_axis_microvolt_per_K": {"a": {"300 K": [-407, -216, -71, null], "600 K": [-499, -303, -129, null], "900 K": [-554, -357, -174, -53]}, "c": {"300 K": [-407, -216, -71, null], "600 K": [-498, -303, -129, null], "900 K": [-554, -357, -174, -51]}}, "conductivity_over_relaxation_time_1e18_per_ohm_m_s": {"300 K": [0.053, 0.52, 4.8, null], "600 K": [0.049, 0.49, 4.5, null], "900 K": [0.045, 0.45, 4.2, 25]}, "conductivity_over_relaxation_time_by_axis_1e18_per_ohm_m_s": {"a": {"300 K": [0.052, 0.51, 4.7, null], "600 K": [0.048, 0.48, 4.4, null], "900 K": [0.044, 0.44, 4.1, 25]}, "c": {"300 K": [0.055, 0.54, 4.9, null], "600 K": [0.051, 0.51, 4.7, null], "900 K": [0.047, 0.46, 4.3, 26]}}, "fermi_level_above_the_conduction_band_bottom_eV": {"300 K": [-0.06, 0.01, 0.14, null], "600 K": [-0.17, -0.05, 0.12, null], "900 K": [-0.31, -0.13, 0.09, 0.48]}, "conductivity_mass_in_electron_masses": {"300 K": [0.53, 0.54, 0.59, null], "600 K": [0.57, 0.58, 0.62, null], "900 K": [0.62, 0.63, 0.67, 1.1]}, "seebeck_mass_in_electron_masses": {"300 K": [0.51, 0.51, 0.53, null], "600 K": [0.52, 0.52, 0.53, null], "900 K": [0.53, 0.54, 0.55, 0.59]}, "highest_power_factor_over_relaxation_time_1e10_W_per_m_K2_s": {"300 K": 2.9, "600 K": 7.6, "900 K": 13}, "doping_at_that_power_factor_per_cm3": {"300 K": 3e+19, "600 K": 9e+19, "900 K": 1e+20}, "seebeck_coefficient_at_that_power_factor_microvolt_per_K": {"300 K": -133, "600 K": -139, "900 K": -147}, "gap_of_these_bands_eV": 2.27}, "ground_state": {"method": "r²SCAN", "program": "dft", "energy_above_hull_meV_per_atom": 0, "magnetic_order": "none"}, "notes_on_the_results": {"notes": ["The bands have a gap of 2.27 eV, against a gap of 2.32 eV without spin–orbit coupling.", "Within 0.3 eV of their bottom, the conduction bands have minima at Γ (one valley).", "The sums count the calculated bands' states within 1.2 eV of the band edges, with BoltzTraP2's limit on the Fermi function's argument (fd._FD_XMAX) set to 60. For the second set, our script finds the mean squared velocity at each energy in bins of 0.005 meV, on up to eight randomly shifted k-meshes.", "BoltzTraP2 interpolated the bands from 261 k-points that symmetry leaves distinct, and misses further points near the edges by about 1 meV. The crystal's lattice planes lie up to 10.1 Å apart, so each k-point near a band edge was put on a line of 16 across the zone, at right angles to those planes. As a check, the sums were repeated with lines of half as many, and with a Fourier series that is smoother from one line to the next, each time with other random shifts. That changes the given tables of Seebeck coefficients and conductivities by 2% or less, with a coefficient's size taken as at least 86 μV/K and at most 500.", "A null Seebeck coefficient at one doping is where the Fermi level would lie over 0.5 eV beyond the gap, which wasn't calculated."]}, "run_times": {"this_property": ["r²SCAN+SOC single point with band energies, 3 runs (12 atoms, 36 k-points): from 16 s (bands at 24 k-points) to 28 s (bands at 57 k-points) on 16 vCPUs (AMD EPYC), summing to 61 s.", "r²SCAN+SOC single point with band energies (12 atoms, 36 k-points, bands at 209 k-points): 88 s on 16 vCPUs (Intel Xeon).", "BoltzTraP2, band interpolation and Boltzmann transport, 3 runs (12 atoms, 24 bands): from 23 s (141 irreducible k-points) to 29 s (261 irreducible k-points) on 4 vCPUs (AMD EPYC), summing to 80 s.", "BoltzTraP2, band interpolation and search for valleys (12 atoms, 24 bands, 58 irreducible k-points): 3 s on 4 vCPUs (AMD EPYC).", "Together these used 45 vCPU-minutes."]}}